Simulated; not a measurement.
{"formula": "HfCoSb", "space_group": "F-43m", "property": "relaxed structure and ground state", "method": {"name": "OFR2", "program": "VASP 6.6.1", "in_general": "The crystal is relaxed with density functional theory in VASP, a plane-wave PAW code, using OFR2, a meta-GGA functional that takes the density's Laplacian in place of the orbitals' kinetic energy, with spin. DFT starts from a learned potential's guess (PET-MAD or PET-OMat) where that lies near the starting structure, and from the starting structure too where the guess goes far. A few collinear magnetic orders are tried wherever a moment survives, and the relaxation keeps the starting symmetry unless such an order lowers it. All this is at 0 K, for perfectly ordered crystals, without zero-point energy, spin–orbit coupling, a Hubbard U or long-range dispersion forces. VASP gives the energies, forces and stresses, and our own optimiser moves the atoms and the cell, with the stress corrected for the finite cutoff. In our tests 14 of 17 magnets with up to four atoms gave a result, for 4 to 38 core-hours each, and most larger ones hadn't after three hours on 16 CPUs. Its stress missed its energy's slope by enough to move the volumes of elemental H, Mn and Fe by 4 to 5%, and its forces on Zr were noisy by up to 0.08 eV/Å. Two elements that it doesn't take here converged in it to energies that seem too low by over 0.1 eV per atom, and a compound could do the same.", "caveats": ["In our tests this functional took one or more elements, which it isn't run on, to energies that seem too low by over 0.1 eV per atom. A compound could do the same."]}, "values": {"volume_Å3_per_atom": 18.0, "density_g_per_cm3": 11.04, "formation_energy_eV_per_atom": -0.746, "band_gap_eV": 1.23, "least_direct_gap_eV": 1.99, "magnetic_order": "none"}, "structure": {"cell": {"a": 6}, "sites": [["Hf", "4a", 0, 0, 0], ["Co", "4c", 0.25, 0.25, 0.25], ["Sb", "4b", 0.5, 0.5, 0.5]], "relaxed_in": "OFR2", "starting_structure": "a calculated one from the Open Quantum Materials Database", "before_relaxation": {"space_group": "F-43m", "cell": {"a": 6.026}, "sites": [["Hf", "4a", 0, 0, 0], ["Co", "4c", 0.25, 0.25, 0.25], ["Sb", "4b", 0.5, 0.5, 0.5]]}}, "notes_on_the_results": {"notes": ["Relaxed HfCoSb: space group F-43m, 3 atoms in the primitive cell, 18.00 Å³ per atom, 11.04 g/cm³", "Neighbours: Hf has 4 Co at 2.60 Å and 6 Sb at 3.00 Å. Co has 4 Hf at 2.60 Å and 4 Sb at 2.60 Å. Sb has 4 Co at 2.60 Å and 6 Hf at 3.00 Å.", "Formation energy: −0.746 eV per atom, from hcp Hf (space group P6_3/mmc), ferromagnetic hcp Co (space group P6_3/mmc) and rhombohedral Sb (space group R-3m).", "Magnetism: no moments survive from a start with parallel spins.", "Band gap (OFR2): 1.23 eV, indirect, from L to X. The least direct gap is 1.99 eV, at X."]}, "run_times": {"this_calculation": ["The learned potential PET-OMat, first guess at the structure, which DFT may not use (3 atoms): 12 s on 4 vCPUs (AMD EPYC).", "VASP, OFR2 single point, 2 runs (3 atoms): 76 s (7×7×7 k-mesh) and 86 s (5×5×5 k-mesh, spin-polarised, light settings) on 4 vCPUs (AMD EPYC).", "The learned potential PET-OMat, finite-difference Hessian to precondition DFT's relaxation (3 atoms): 8 s on 4 vCPUs (AMD EPYC).", "VASP, OFR2 relaxation (3 atoms, 5×5×5 k-mesh, 3 steps): 1.7 min on 4 vCPUs (Intel Xeon).", "VASP, OFR2 single point with band energies (3 atoms, 6×6×6 k-mesh, bands at 81 k-points): 2.7 min on 4 vCPUs (AMD EPYC).", "Together these used 30 vCPU-minutes."]}}